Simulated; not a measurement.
{"formula": "TiN", "space_group": "Fm-3m", "property": "dilute substitutional solute", "of": {"solute": "W"}, "method": {"name": "r²SCAN supercell, relaxed in a fixed cell and corrected for its strain", "program": "dft", "known_error": "In pure non-magnetic metals, plain r²SCAN missed 22 measured heats of solution by 0.13 eV on average and up to 0.5, 32 changes of volume by 0.6 Å³ and up to 3.8, with transition metals' the worst, and 18 bindings with a vacancy by 0.07 eV and up to 0.2, and all three heats at saturation were 0.3 to 0.7 eV too high; no compound was checked."}, "notes": ["One atom of W took the place of one of Ti or N in a supercell of 72 atoms that repeats every 9.5 Å, and the atoms were relaxed in the fixed cell. Each of two unlike sites was calculated.", "No site between the atoms was calculated. Each relaxation kept its starting symmetry, so a lower form with less would have been missed. Zero-point motion and the entropy of vibrations are left out."], "structure": {"cell": {"a": 4.232}, "sites": [["Ti", "4a", 0, 0, 0], ["N", "4b", 0.5, 0.5, 0.5]], "relaxed_in": "r²SCAN", "starting_structure": "a measured one from the Crystallography Open Database"}, "values": {"replaces": "Ti", "heat_of_solution_from_its_element_eV": 0.89, "chemical_potential_of_the_replaced_atom_for_that_heat_from_its_element_eV": -2.86, "heat_of_solution_at_saturation_eV": 0.89, "change_of_volume_Å3_per_solute_atom": 1.1, "strongest_binding_with_a_neighbouring_vacancy_that_is_not_rare_at_that_chemical_potential_eV": 0.23, "that_vacancy_is_of": "Ti"}, "ground_state": {"method": "r²SCAN", "program": "dft", "energy_above_hull_meV_per_atom": 0, "magnetic_order": "none"}, "notes_on_the_results": {"notes": ["Its heat of solution on Ti is 0.89 eV, counted from bcc W (space group Im-3m). That is for the growth of the host that favours the solute most, with a chemical potential, counted from the element at 0 K, of −2.86 eV for Ti, in equilibrium with N₂ gas at 1000 K and 1 bar. It would be 10.37 eV on N, in the growth that favours each. So those differences aren't site preferences. In a growth in which the host is poorest in Ti, the W prefers the site of Ti to that of N by 11.37 eV. In a growth in which the host is poorest in N, the W prefers the site of Ti to that of N by 7.59 eV. None of the compounds of W that were calculated would form first in that growth, so the heat at saturation is the same. The higher that is, the less dissolves.", "Relaxing moves the nearest atoms: 6 N by 0.03 Å outwards on average. By the cell's stress and the host's bulk modulus, each atom of W would swell the crystal by 1.1 Å³, or 11% of a mean atom's volume. The W has next to no moment.", "Its binding energy with a vacancy of Ti at 2.99 Å is 0.23 eV, so they attract. There the W, which is on Ti, moves 0.06 Å towards the empty site. With other neighbours it is 0.66 eV for N at 2.12 Å. Each is counted from the solute and the vacancy in cells of their own, with every cell corrected for its strain. A lone vacancy takes 0.17 eV on Ti and 2.02 eV on N, in the growth for which the heat of solution is given. A kind that takes over 0.3 eV more than the cheapest is rare, and its binding doesn't count."]}, "run_times": {"this_property": ["Choice of a supercell: 6 s on 16 vCPUs (Intel Xeon).", "r²SCAN single point, 3 runs (2 atoms, 7,776 k-points): 40 to 46 s each on 4 vCPUs (Intel Xeon), summing to 2.1 min.", "r²SCAN single point, 14 runs: from 21 s (72 atoms, 3×3×3 k-mesh, spin-polarised) to 4.8 min (71 atoms, 6×6×6 k-mesh) on 16 vCPUs (AMD EPYC), summing to 22 min.", "r²SCAN relaxation in a fixed cell, 12 runs (3×3×3 k-mesh): from 13 s (72 atoms, 4 steps) to 98 s (71 atoms, 7 steps) on 16 vCPUs (AMD EPYC), summing to 8.1 min.", "Together these used 8.3 vCPU-hours.", "Its runs, timed or not, include those on the perfect crystal, but not any shared ones behind its elements' energies and its competing phases."]}}